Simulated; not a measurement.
{"formula": "ScAuIn", "space_group": "P-62c", "property": "relaxed structure and formation energy", "method": {"name": "r²SCAN", "program": "our DFT code", "known_error": "On alloys and other crystals with few anions or none in our tests, it missed measured formation enthalpies by 0.05 eV per atom and volumes by 1.5% on average. Its competing phases and elements may have used any of our builds. Put on one zero, their energies agreed within 0.13 meV per atom in nine of ten, but about one magnetic run in fifty ended in another state."}, "notes": ["A learned potential took the relaxation's first steps, and DFT finished it. No distortion of lower symmetry was looked for, except any that an order of spins or orbitals brings, so the crystal may be unstable against one.", "The values with spin–orbit coupling rest on a further run, with no atom moved. All the others leave it out. In our tests on six compounds, our DFT code and VASP differed by 0.01 eV per atom on average in the coupling's effect on the formation energy.", "The hull is built from a list of measured and predicted phases of these elements, in the same method. Most of those were relaxed by a learned potential and then loosely by DFT, which in a few left the potential's cell as it was.", "In our tests the cohesive energies of 22 transition metals missed by 0.4 eV per atom on average, and a compound carries its elements' errors in proportion.", "The states at the Fermi level are averaged over about 0.1 eV.", "A label such as Au1 counts that element's sites, in the structure's order.", "The formation energy is relative to hcp Sc (ferromagnetic in r²SCAN, unlike the real metal; the moments lower that metal by about 40 meV per Sc atom), fcc Au and tetragonal In."], "caution": "Some of these results are doubtful; see the notes after them.", "structure": {"cell": {"a": 7.636, "c": 7.262}, "sites": [["Sc", "6h", 0.0166, 0.4038, 0.25], ["Au", "2b", 0, 0, 0.25], ["Au", "4f", "1/3", "2/3", 0.5338], ["In", "6g", 0.7247, 0, 0]], "relaxed_in": "r²SCAN", "before_relaxation": {"source": "a guess, made by putting other elements into another crystal's structure, and relaxing or resizing it with learned potentials", "space_group": "P-62c", "cell": {"a": 7.621, "c": 7.296}, "sites": [["Sc", "6h", 0.0134, 0.4009, 0.25], ["Au", "2b", 0, 0, 0.25], ["Au", "4f", "1/3", "2/3", 0.5281], ["In", "6g", 0.7234, 0, 0]]}}, "values": {"formation_energy_eV_per_atom": -0.748, "energy_above_hull_meV_per_atom": 0, "cohesive_energy_eV_per_atom": 4.03, "band_gap_eV": 0.0, "states_at_fermi_level_per_eV_per_atom": 0.28, "unenhanced_sommerfeld_coefficient_mJ_per_K2_per_mol_of_atoms": 0.67, "density_g_per_cm3": 9.69, "volume_Å3_per_atom": 20.37, "magnetic_order": "none", "formation_energy_with_spin_orbit_eV_per_atom": -0.777, "band_gap_with_spin_orbit_eV": 0.0, "states_at_fermi_level_with_spin_orbit_per_eV_per_atom": 0.24, "dimensions_of_bonding": 3, "is_polar": false, "nearest_neighbours_Å": {"Au–In": 2.78, "Sc–Au": 2.91}, "neighbours": {"Sc": "5 Au (2 at 2.91, 1 at 3.02 and 2 at 3.04 Å), 6 In (2 at 3.10, 2 at 3.18 and 2 at 3.30 Å) and 2 Sc at 3.64 Å", "Au1": "6 In at 2.78 Å and 3 Sc at 3.02 Å", "Au2": "3 In at 2.80 Å, 6 Sc (3 at 2.91 and 3 at 3.04 Å) and 1 Au at 3.14 Å", "In": "4 Au (2 at 2.78 and 2 at 2.80 Å) and 6 Sc (2 at 3.10, 2 at 3.18 and 2 at 3.30 Å)"}, "shortest_distances_of_other_pairs_Å": {"In–In": 3.63}, "lowest_mixture_of_other_formulas": [{"formula": "Sc2Au2In", "space_group": "P4_2/mnm", "share_of_atoms": 0.476, "formation_energy_eV_per_atom": -0.825, "structure_is_from": "the Materials Project"}, {"formula": "Sc3Au2In3", "space_group": "P-62m", "share_of_atoms": 0.381, "formation_energy_eV_per_atom": -0.708, "structure_is_from": "OQMD"}, {"formula": "AuIn2", "space_group": "Fm-3m", "share_of_atoms": 0.143, "formation_energy_eV_per_atom": -0.312, "structure_is_from": "the Materials Project"}], "energy_above_that_mixture_meV_per_atom": -40}, "notes_on_the_results": {"notes": ["Learned potentials relaxed some other structures of this formula and put them higher, and DFT didn't calculate them, so one may still be lower. The nearest is in space group P-62m, and is estimated to lie about 10 meV per atom higher.", "The relaxed crystal is itself among the listed phases, one built by analogy with a form of ScAuAl.", "No lower state came from starting with parallel spins.", "It has no gap, as the valence and conduction bands overlap, by at least 0.45 eV.", "With spin–orbit coupling it has no gap, as the valence and conduction bands overlap by at least 0.42 eV. Without it there is none, as they overlap by at least 0.45 eV. The two overlaps come from different k-points, so a change in them needn't all be the coupling's."]}, "run_times": {"relaxation_and_ground_state": ["The learned potential PET-MAD, first guess at the structure, which DFT may not use (18 atoms): 17 s on 4 vCPUs (AMD EPYC).", "Our DFT code, r²SCAN single point, 4 runs (18 atoms): from 24 s (5×5×5 k-mesh, light settings) to 42 s (5×5×5 k-mesh, spin-polarised, light settings) on 4 vCPUs (AMD EPYC), summing to 2.3 min.", "Our DFT code, r²SCAN single point (18 atoms, 7×7×7 k-mesh): 15 s on 16 vCPUs (AMD EPYC).", "Our DFT code, r²SCAN relaxation, 2 runs (18 atoms): 15 s (150 k-points, 5 steps) and 26 s (7×7×7 k-mesh, 4 steps) on 16 vCPUs.", "Our DFT code, r²SCAN single point with band energies, 4 runs (18 atoms, 150 k-points): from 19 s (bands at 33 k-points) to 58 s (bands at 201 k-points) on 16 vCPUs (AMD EPYC), summing to 2.0 min.", "Our DFT code, r²SCAN single point with density of states (18 atoms, 4×4×4 k-mesh, 8×8×8 k-mesh for the density of states): 12 s on 16 vCPUs (AMD EPYC).", "Our DFT code, r²SCAN+SOC single point with density of states (18 atoms, 4×4×4 k-mesh, 8×8×8 k-mesh for the density of states): 42 s on 16 vCPUs (AMD EPYC).", "Our DFT code, r²SCAN+SOC single point with band energies (18 atoms, 4×4×4 k-mesh, bands at 11 k-points): 31 s on 16 vCPUs (AMD EPYC).", "Together these used 80 vCPU-minutes."]}}